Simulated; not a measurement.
{"formula": "Al2TiCl8", "space_group": "C2/c", "property": "magnetic ordering temperature, exchange couplings and magnons", "method": {"name": "r²SCAN+U+rVV10 (U = 1.4 eV on Ti) fit to collinear orders' energies, with a classical Monte Carlo", "program": "The DFT code and UppASD 6.0.2", "known_error": "On oxides and fluorides with a U it was mostly too low, and came within a quarter of the measured ordering temperature for 7 of 9 in our first test but only 1 of 11 in a second, where it gave 0.1 to 2 times the measured one, and it was far too high for a ferromagnetic iodide."}, "notes": ["These values belong to the calculated collinear order, which may well not be the real one, and another order would have others.", "The couplings are from the energies of collinear orders, with the relaxed crystal held. 15 runs were made, in cells of up to 44 atoms. The k-meshes have 9 to 18 points.", "The model leaves out anisotropy, which can hold a collinear order against a small gain.", "The Curie–Weiss temperature is much rougher than an ordering temperature, and can have the wrong sign where couplings compete.", "A coupling's neighbours are the number of such pairs that an atom of its first site has, on average.", "With the same couplings, quantum spins S would have mean-field and Curie–Weiss temperatures (S + 1)/S times as large as these classical ones.", "With a U the couplings and magnons may still be too strong. Classical spins order too low, which can hide that in the temperature.", "The remaining notes are on the crystal's structure and ground state.", "In our tests on five chlorides and bromides, the gap in r²SCAN with a U was up to 1.5 eV too narrow.", "r²SCAN+U+rVV10 can choose the wrong magnetic order, or give one to a crystal that really has none."], "caution": "Some of these results are doubtful; see the notes after them.", "values": {"neel_temperature_K": null, "mean_field_temperature_K": null, "curie_weiss_temperature_K": -3.1, "model_keeps_the_order": false, "magnon_bandwidth_meV": null, "mean_spins_with_what_they_induce_μB": {"Ti": 2.0}, "chief_couplings": [{"pair": "Ti–Ti", "distance_Å": 5.9, "neighbours": 2, "spins": "opposed", "J_meV": -0.38}, {"pair": "Ti–Ti", "distance_Å": 7.3, "neighbours": 2, "spins": "opposed", "J_meV": 0.0}, {"pair": "Ti–Ti", "distance_Å": 7.49, "neighbours": 4, "spins": "half opposed", "J_meV": -0.01}, {"pair": "Ti–Ti", "distance_Å": 9.39, "neighbours": 2, "spins": "opposed", "J_meV": 0.0}]}, "structure": {"cell": {"a": 17.004, "b": 7.495, "c": 11.8, "beta": 131.48}, "sites": [["Al", "8f", 0.0924, 0.2427, 0.0364], ["Ti", "4e", 0, 0.4875, 0.25], ["Cl", "8f", 0.0663, 0.2611, 0.6825], ["Cl", "8f", 0.0893, 0.2418, 0.2176], ["Cl", "8f", 0.1592, 0.4891, 0.0347], ["Cl", "8f", 0.1697, 0.0133, 0.0525]], "relaxed_in": "r²SCAN+U+rVV10 (U = 1.4 eV on Ti)", "starting_structure": "a measured one from the Crystallography Open Database"}, "ground_state": {"method": "r²SCAN+U+rVV10", "program": "dft", "energy_above_hull_meV_per_atom": 21, "magnetic_order": "antiferromagnetic"}, "notes_on_the_results": {"notes": ["They are fitted to E = −Σ J e·e over pairs of unit vectors, so a positive J favours parallel spins. There are 6 couplings, out to 9.4 Å, which take in those of longer bonds. Of the couplings, 1 is too small to tell from none, and taken as none. The fit misses the energies by 0.00 meV per spin, where those energies span 0.79 meV per spin.", "All of one atom's couplings add up to: Ti +0.73 meV. In such a sum each counts as positive where it favours this order. In the model, parallel spins lie 0.76 meV per spin above this order, with the structure held.", "Cooled in UppASD, the model ends in a spiral or canted state, 0.03 meV per spin below this order. That gain is 8.3% of the cooled state's energy. In that state the Ti–Ti pairs at 7.30 Å that are opposed in this order have a mean cosine of −0.01, and the Ti–Ti pairs at 7.49 Å that are parallel in this order have a mean cosine of −1.00.", "In a classical Monte Carlo (UppASD) the cooled state orders at 0.56 K, against 3.1 K in mean field. Since that state isn't the collinear order that was calculated, neither of its temperatures is given as a value. In one direction its order has next to no stiffness, since its layers or chains are hardly coupled or since couplings cancel, and a lone layer or chain of such spins never quite orders. So the Monte Carlo's figure is only an estimate: the temperature at which the order spreads across the finite sample that was simulated, or across one of its layers. Whether and where the real crystal orders would depend on its anisotropy and on quantum fluctuations, which are left out."]}, "run_times": {"this_property": ["r²SCAN+U+rVV10 single point, 15 runs (spin-polarised): from 8 s (22 atoms, 18 k-points) to 53 s (44 atoms, 12 k-points) on 16 vCPUs (AMD EPYC), summing to 5.9 min.", "UppASD, classical Heisenberg Monte Carlo temperature scan with the model's ground state (2 spins and 10 couplings per cell, supercells of some thousands of spins): 29 s on 16 vCPUs (AMD EPYC).", "Together these used 1.7 vCPU-hours."]}}